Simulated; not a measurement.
{"formula": "KHSiO3", "space_group": "Cmce", "property": "phonon spectrum", "method": {"name": "harmonic phonons by finite displacements in r²SCAN", "program": "Our DFT code for the forces and phonopy 4.13 for the interpolation, with our own scripts for the force constants and sums", "known_error": "In our tests of r²SCAN, 11 of 136 crystals with a measured structure had an imaginary mode, and in 7 crystals whose lowest mode was at 20i to 73i cm⁻¹, VASP's lay within 9 cm⁻¹ of it."}, "notes": ["The force constants are from frozen waves at 6 distinct wavevectors, on a superlattice that is at least 15 Å across.", "The LO–TO splitting is from Born charges and ε∞ found by perturbation theory in our DFT code with r²SCAN.", "The optical frequencies at Γ are without the shift of the longitudinal modes.", "The zone's boundary is listed only where a wave doubles the cell.", "The dispersion's lines are in the reciprocal axes of the conventional cell, and run from Γ up to the wave that doubles the primitive cell. A point with * is interpolated, which is least sure for the lowest branches, and can make a real mode imaginary. At ζ = 0 the longitudinal modes have their shift for that direction. Only the lowest and the highest modes are listed, and … stands for the rest.", "A negative frequency is an imaginary one.", "Wavevectors q are in the reciprocal axes of the conventional cell.", "The remaining notes are on the crystal's structure and ground state.", "The gap in r²SCAN is typically 20 to 30% too narrow, by our tests."], "caution": "Some of these results are doubtful; see the notes after them.", "values": {"has_imaginary_modes": true, "most_imaginary_frequency_cm-1": -798, "most_imaginary_at": "q = (1, 0, 0)", "highest_frequency_cm-1": 2812, "optical_frequencies_at_gamma_cm-1": [-788, -772, -179, -154, -6, 24, 61, 62, 72, 72, 74, 77, 78, 83, 85, 87, 89, 90, 95, 95, 99, 101, 109, 112, 117, 117, 123, 123, 125, 126, 130, 131, 139, 141, 142, 144, 147, 155, 158, 158, 161, 168, 175, 190, 197, 197, 203, 210, 220, 237, 242, 247, 263, 264, 267, 270, 292, 309, 312, 312, 312, 313, 316, 331, 350, 368, 370, 370, 373, 377, 398, 399, 419, 428, 436, 439, 474, 490, 493, 494, 496, 512, 530, 562, 567, 573, 573, 601, 625, 654, 661, 670, 690, 697, 701, 745, 755, 887, 897, 906, 909, 928, 928, 942, 942, 983, 989, 989, 989, 991, 1000, 1007, 1020, 1026, 1047, 1048, 1058, 1067, 1082, 1085, 1091, 1096, 1098, 1123, 1143, 1247, 1250, 1253, 1256, 1301, 1306, 1308, 1314, 1434, 1438, 1438, 1442, 2697, 2698, 2781, 2791], "highest_longitudinal_frequency_at_gamma_cm-1": 2793, "frequencies_at_zone_boundary_cm-1": {"q = (1, 0, 0)": [-798, -790, -64, 22, 23, 48, 52, 52, 54, 55, 61, 63, 70, 71, 72, 75, 79, 83, 93, 95, 96, 100, 100, 101, 102, 111, 112, 114, 115, 119, 125, 128, 130, 133, 135, 136, 144, 146, 146, 148, 154, 158, 175, 179, 181, 183, 186, 200, 206, 214, 239, 247, 248, 249, 252, 255, 258, 275, 276, 277, 291, 309, 317, 329, 330, 339, 350, 360, 377, 377, 380, 389, 397, 404, 411, 413, 430, 432, 436, 468, 474, 475, 503, 503, 504, 511, 553, 566, 572, 579, 588, 589, 686, 688, 693, 693, 739, 747, 759, 831, 870, 885, 901, 908, 941, 941, 942, 954, 978, 985, 991, 995, 1000, 1001, 1009, 1013, 1017, 1031, 1041, 1048, 1062, 1067, 1079, 1083, 1089, 1130, 1169, 1171, 1245, 1248, 1257, 1259, 1301, 1304, 1312, 1315, 1432, 1434, 1444, 1445, 2696, 2698, 2786, 2812], "q = (1, 0, 1/2)": [-794, -794, -53, -53, 32, 32, 47, 47, 55, 55, 69, 69, 71, 71, 77, 77, 81, 81, 94, 94, 96, 96, 101, 101, 110, 110, 115, 115, 121, 121, 122, 122, 124, 124, 128, 128, 147, 147, 150, 150, 156, 156, 173, 173, 185, 185, 195, 195, 210, 210, 244, 244, 251, 251, 258, 258, 267, 267, 276, 276, 296, 296, 313, 313, 345, 345, 359, 359, 372, 372, 383, 383, 407, 407, 408, 408, 431, 431, 451, 451, 471, 471, 506, 506, 507, 507, 562, 562, 579, 579, 584, 584, 687, 687, 692, 692, 750, 750, 788, 788, 872, 872, 913, 913, 941, 941, 944, 944, 982, 982, 993, 993, 1000, 1000, 1015, 1015, 1027, 1027, 1034, 1034, 1066, 1066, 1079, 1079, 1112, 1112, 1170, 1170, 1247, 1247, 1258, 1258, 1302, 1302, 1313, 1313, 1433, 1433, 1445, 1445, 2697, 2697, 2798, 2798], "q = (0, 0, 1/2)": [-774, -774, -167, -167, 39, 39, 41, 41, 47, 47, 51, 51, 74, 74, 78, 78, 80, 80, 86, 86, 90, 90, 103, 103, 107, 107, 109, 109, 120, 120, 124, 124, 125, 125, 132, 132, 143, 143, 154, 154, 157, 157, 164, 164, 175, 175, 201, 201, 202, 202, 208, 208, 242, 242, 255, 255, 266, 266, 280, 280, 310, 310, 313, 313, 315, 315, 348, 348, 370, 370, 374, 374, 377, 377, 418, 418, 432, 432, 466, 466, 491, 491, 496, 496, 527, 527, 565, 565, 572, 572, 615, 615, 657, 657, 686, 686, 697, 697, 751, 751, 900, 900, 908, 908, 928, 928, 942, 942, 989, 989, 990, 990, 990, 990, 1024, 1024, 1046, 1046, 1053, 1053, 1083, 1083, 1087, 1087, 1102, 1102, 1133, 1133, 1251, 1251, 1255, 1255, 1306, 1306, 1312, 1312, 1438, 1438, 1440, 1440, 2697, 2697, 2787, 2787], "q = (1/2, 1/2, 0)": [-417, -417, -285, -285, 47, 47, 51, 51, 69, 69, 71, 71, 76, 76, 88, 88, 88, 88, 95, 95, 98, 98, 105, 105, 110, 110, 116, 116, 124, 124, 126, 126, 134, 134, 136, 136, 138, 138, 154, 154, 161, 161, 166, 166, 191, 191, 200, 200, 215, 215, 217, 217, 231, 231, 238, 238, 255, 255, 262, 262, 301, 301, 317, 317, 329, 329, 355, 355, 369, 369, 382, 382, 405, 405, 431, 431, 448, 448, 453, 453, 470, 470, 498, 498, 538, 538, 557, 557, 568, 568, 603, 603, 665, 665, 676, 676, 686, 686, 753, 753, 892, 892, 896, 896, 942, 942, 959, 959, 965, 965, 989, 989, 990, 990, 1011, 1011, 1044, 1044, 1056, 1056, 1078, 1078, 1093, 1093, 1108, 1108, 1134, 1134, 1251, 1251, 1253, 1253, 1305, 1305, 1310, 1310, 1437, 1437, 1439, 1439, 2746, 2746, 2771, 2771], "q = (1/2, 1/2, 1/2)": [-392, -392, -319, -319, 38, 38, 57, 57, 65, 65, 75, 75, 80, 80, 85, 85, 94, 94, 94, 94, 103, 103, 109, 109, 110, 110, 113, 113, 118, 118, 123, 123, 132, 132, 133, 133, 146, 146, 151, 151, 163, 163, 165, 165, 198, 198, 198, 198, 203, 203, 219, 219, 226, 226, 240, 240, 259, 259, 260, 260, 300, 300, 319, 319, 336, 336, 343, 343, 372, 372, 385, 385, 403, 403, 430, 430, 444, 444, 461, 461, 467, 467, 499, 499, 545, 545, 554, 554, 573, 573, 588, 588, 658, 658, 676, 676, 686, 686, 754, 754, 892, 892, 898, 898, 942, 942, 960, 960, 963, 963, 989, 989, 991, 991, 1010, 1010, 1047, 1047, 1052, 1052, 1079, 1079, 1092, 1092, 1108, 1108, 1129, 1129, 1252, 1252, 1253, 1253, 1308, 1308, 1309, 1309, 1438, 1438, 1439, 1439, 2753, 2753, 2760, 2760]}, "dispersion_cm-1": {"(ζ, 0, 0)": {"ζ = 0": [-788, -772, -179, -113, -6, 0, 0, 0, 24, 61, 62, 72, 72, 73, 78, 83, 85, "…", 1443, 2697, 2698, 2781, 2791], "ζ = 1/2*": [-793, -782, -109, -46, 20, 30, 37, 38, 59, 67, 67, 69, 70, 73, 79, "…", 1443, 1443, 2697, 2698, 2784, 2801], "ζ = 1": [-798, -790, -64, 22, 23, 48, 52, 52, 54, 55, 61, 63, 70, 71, 72, "…", 1445, 2696, 2698, 2786, 2812]}, "(0, ζ, 0)": {"ζ = 0": [-788, -195, -179, -154, -6, 0, 0, 0, 24, 61, 62, 72, 72, 74, 77, 78, 83, "…", 1442, 2698, 2781, 2791, 2793], "ζ = 1/2*": [-455, -439, -353, -132, 20, 39, 43, 45, 59, 61, 68, 73, 76, 77, 82, "…", 1441, 2743, 2749, 2753, 2806], "ζ = 1": [-798, -790, -64, 22, 23, 48, 52, 52, 54, 55, 61, 63, 70, 71, 72, "…", 1445, 2696, 2698, 2786, 2812]}, "(0, 0, ζ)": {"ζ = 0": [-775, -772, -179, -154, -6, 0, 0, 0, 24, 61, 62, 72, 72, 73, 77, 78, 83, "…", 1442, 2697, 2698, 2782, 2791], "ζ = 1/4*": [-775, -773, -176, -158, 20, 21, 25, 33, 40, 54, 60, 62, 67, 76, 78, "…", 1441, 2697, 2697, 2784, 2790], "ζ = 1/2": [-774, -774, -167, -167, 39, 39, 41, 41, 47, 47, 51, 51, 73, 73, 78, 78, 80, 80, 86, 86, 90, 90, 103, 103, 107, 107, 109, 109, 120, 120, "…", 1312, 1312, 1438, 1438, 1440, 1440, 2697, 2697, 2787, 2787]}}, "density_of_states": {"bin_width_cm-1": 200, "percent_of_modes": [30, 18, 13, 6, 10, 10, 6, 3, 0, 0, 0, 0, 0, 3, 0], "percent_imaginary": 2.8}, "mean_frequency_cm-1": null, "zero_point_energy_meV_per_atom": null, "vibrational_entropy_J_per_K_mol_atoms": null, "isochoric_heat_capacity_J_per_K_mol_atoms": null}, "structure": {"cell": {"a": 11.537, "b": 9.622, "c": 11.221}, "sites": [["K", "8e", 0.25, 0.2378, 0.25], ["K", "8f", 0, 0.1806, 0.5424], ["H", "8c", 0.25, 0.25, 0], ["H", "8f", 0, 0.1659, 0.3092], ["Si", "8d", 0.1976, 0, 0], ["Si", "8f", 0, 0.0161, 0.8152], ["O", "8f", 0, 0.0606, 0.3149], ["O", "8f", 0, 0.1789, 0.8004], ["O", "16g", 0.1131, 0.0469, 0.1122], ["O", "16g", 0.2273, 0.1346, 0.5339]], "relaxed_in": "r²SCAN", "starting_structure": "a measured one from the Crystallography Open Database"}, "ground_state": {"method": "r²SCAN", "program": "our DFT code", "energy_above_hull_meV_per_atom": 0, "magnetic_order": "none"}, "notes_on_the_results": {"notes": ["There are imaginary modes at 6 of the 6 wavevectors that were calculated. The lowest calculated mode is 798i cm⁻¹ at the zone-boundary point q = (1, 0, 0). It has 83% of its kinetic energy on H, and moves the atoms mostly along b. H moves furthest. So the crystal would distort at 0 K, unless zero-point motion prevents it. Heat can make such a structure stable, which harmonic phonons can't show.", "The sums over the modes don't count as values, since they need every mode to be real. With every imaginary mode, which is 2.8% of all, taken as a real one of the same size, the sums over the zone give a mean frequency of 586 cm⁻¹, a zero-point energy of 109.0 meV per atom, and at 298 K an entropy of 18.4 and a heat capacity of 15.3 J/(K·mol of atoms). The lowest gap in the spectrum runs from 627 to 649 cm⁻¹."]}, "run_times": {"this_property": ["Our DFT code, r²SCAN single point (48 atoms, 24 k-points): 39 s on 4 vCPUs (AMD EPYC).", "Our DFT code, r²SCAN single point, 185 runs: from 12 s (48 atoms, 24 k-points) to 35 s (96 atoms, 12 k-points) on 16 vCPUs (AMD EPYC), summing to 72 min.", "Our DFT code, r²SCAN DFPT permittivity and Born charges with their ground state (48 atoms, 16 k-points, further k-points of its own for the field's response): 43 s on 16 vCPUs (AMD EPYC).", "phonopy, phonon spectrum and thermal properties from given force constants (48 atoms): 15 s on 4 vCPUs (AMD EPYC).", "phonopy, phonon density of states from given force constants (48 atoms): 6 s on 4 vCPUs (AMD EPYC).", "phonopy, phonon dispersion from given force constants (48 atoms): 4 s on 4 vCPUs (AMD EPYC).", "Together these used 20 vCPU-hours."]}}